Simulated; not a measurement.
{"formula": "Sc6FeIn2", "space_group": "P-62m", "property": "orbital make-up of the electronic states", "method": {"name": "r²SCAN, with Löwdin's projections of the states", "program": "our DFT code", "known_error": "In our tests on 61 crystals, our DFT code and VASP agreed within 0.05 eV on a centre and 1 point on a share nine times in ten, but another choice of orbitals often changes a share by 10 to 60% of itself, and typically moves a centre by 0.1 eV, or by 0.3 for an early metal's d and 0.7 for a metal's p."}, "notes": ["Our DFT code projects the states on free atoms' orbitals, made orthogonal by Löwdin's method, and our own script averages over energy, so counts and shares are approximate.", "A shell's centre is the mean energy of the middle 80% of its filled states, over all its element's atoms, and its marks are the means around their 10% and 90% points. Its count includes its share of the bonds, so a formally empty shell has one too.", "Energies are from the Fermi level, and states are counted down to −12 eV, or −17 for Sc 3d, In 5s and In 5p. A shell may have gaps between its marks, so its centre is a mean and needn't be a level. Weight in a distant band can pull a mark far out, and the centre too.", "Densities of states are of both spins, and are converged to about 5%, except beside narrow peaks and in dips. Those at the Fermi level are averaged over about 0.1 eV, so beside a steep edge they take in its tail.", "The rest of the states lies in shells that aren't named, such as most elements' outer s, or in no orbital, as between the atoms. Most metals' empty p shells aren't projected on, so their neighbours' counts and shares take in part of that weight.", "The d shell of Sc is wide enough to take in part of the neighbours' states, so its weight in the filled states and at the Fermi level can be too high.", "These states are calculated without spin–orbit coupling, which would split In 5p.", "The remaining notes are on the crystal's structure and ground state.", "r²SCAN puts the magnetic metals Cr, Fe and Co too low in energy beside many of their compounds, so one that has been made can seem unstable, most of all where that element is among its competing phases.", "r²SCAN can give a metal moments that are too large, or that the real one lacks, and can choose the wrong order."], "values": {"filled_shells": {"Sc 3d": {"electrons_per_atom": 1.8, "centre_eV": -1.23, "lower_mark_eV": -3.3, "upper_mark_eV": -0.2}, "Fe 3d": {"electrons_per_atom": 6.8, "centre_eV": -2.21, "lower_mark_eV": -3.0, "upper_mark_eV": -0.7}, "In 5s": {"electrons_per_atom": 1.3, "centre_eV": -5.71, "lower_mark_eV": -7.0, "upper_mark_eV": -2.9}, "In 5p": {"electrons_per_atom": 2.9, "centre_eV": -1.81, "lower_mark_eV": -4.1, "upper_mark_eV": -0.5}}, "states_at_the_fermi_level_per_eV_per_atom": 0.6, "mean_states_per_eV_per_atom_in_ranges_from_the_fermi_level": {"−1.5 to 0 eV": 0.97, "−0.3 to 0 eV": 0.78, "0 to 0.3 eV": 0.89, "0 to 1.5 eV": 1.08}, "shares_at_the_fermi_level_percent": {"Sc 3d": 70, "In 5p": 10, "Fe 3d": 9, "In 5s": 1, "the rest": 10}, "states_at_the_fermi_level_per_eV_per_atom_of_its_element": {"Sc 3d": 0.63, "Fe 3d": 0.51, "In 5s": 0.016, "In 5p": 0.28}}, "structure": {"cell": {"a": 8.062, "c": 3.591}, "sites": [["Sc", "3f", 0.3904, 0, 0], ["Sc", "3g", 0.7616, 0, 0.5], ["Fe", "1a", 0, 0, 0], ["In", "2d", "1/3", "2/3", 0.5]], "relaxed_in": "r²SCAN", "starting_structure": "a calculated one from the Alexandria database"}, "ground_state": {"method": "r²SCAN", "program": "our DFT code", "energy_above_hull_meV_per_atom": 60, "magnetic_order": "ferrimagnetic"}, "notes_on_the_results": {"notes": ["Within 1.5 eV of the Fermi level the density of states, per eV and atom and averaged over about 0.1 eV, is highest (1.57) at −0.70 eV. It stays above half of that from −1.23 to −0.18 eV. Within 1.5 eV of the Fermi level it is lowest (0.60) at the Fermi level."]}, "run_times": {"this_property": ["Our DFT code, r²SCAN single point with density of states (9 atoms, 250 k-points, 1,800-point k-mesh for the density of states, spin-polarised): 54 s on 16 vCPUs (AMD EPYC)."]}}